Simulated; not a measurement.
{"formula": "Sc3Ir5B2", "space_group": "P4/mbm", "property": "Bader charges", "method": {"name": "r²SCAN, with Bader's analysis of the density", "program": "our DFT code", "known_error": "In our tests on over 100 crystals, our DFT code's and VASP's mean charges of an element differed by 0.01 e in the median, and by about 0.3 e at most, in perchlorates, where our DFT code's match a calculation with all the electrons."}, "notes": ["Sites are numbered by element in the order of the structure's list, and are given only where an element's atoms differ by 0.05 e or more.", "A Bader charge is not an oxidation state: in a salt it's usually smaller, and in an alloy it also counts how the atoms share the space.", "Our own script averages the atoms' charges, and gives any maximum of the density on a bond between two like atoms of a non-metal or metalloid to those atoms.", "Electrons between the atoms, as in an electride, count as an atom's unless the density has a maximum there.", "The values leave out spin–orbit coupling."], "structure": {"cell": {"a": 9.561, "c": 3.056}, "sites": [["Sc", "2a", 0, 0, 0], ["Sc", "4g", 0.1766, 0.6766, 0], ["Ir", "2c", 0, 0.5, 0.5], ["Ir", "8j", 0.0704, 0.2228, 0.5], ["B", "4g", 0.3776, 0.8776, 0]], "relaxed_in": "r²SCAN", "starting_structure": "a calculated one from the Materials Project"}, "values": {"mean_charges_e": {"Sc": 1.66, "Ir": -1.04, "B": 0.11}, "charges_of_unlike_sites_e": {"Sc1": 1.59, "Sc2": 1.69, "Ir1": -0.72, "Ir2": -1.12}, "mean_basin_volumes_Å3": {"Sc": 9.4, "Ir": 19.7, "B": 6.5}}, "ground_state": {"method": "r²SCAN", "program": "our DFT code", "energy_above_hull_meV_per_atom": 0, "magnetic_order": "none"}, "run_times": {"this_property": ["Our DFT code, r²SCAN single point with Bader charges (20 atoms, 324 k-points): 26 s on 16 vCPUs (AMD EPYC)."]}}